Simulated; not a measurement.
{"material": "amorphous Mg₀.₉P₀.₁O₁.₁₅ on Si", "family": "amorphous insulators on silicon, germanium and other cubic channels", "design": {"channel": "Si", "host": "Mg", "guest": "P", "share": 0.1, "nitrogen": 0}, "what": "one periodic stack of amorphous Mg₀.₉P₀.₁O₁.₁₅ and Si(001), with two interfaces", "formula": "Mg59O90P6Si88", "method": "A stack is periodic, with two abrupt interfaces on Si(001), and has no native oxide, interlayer, hydrogen or fixed charge. The insulator has just enough extra anions to take the electrons of the faces' cut bonds. The insulator was melted and quenched between the faces by the learned potential PET-MAD, with every mass set to 25 u, under restraints that keep the channel whole, its back bonds free of anions, the anions apart and the film unpolarised. Then r²SCAN relaxed it for up to about eight steps at one k-point, with the channel's inner planes held, and lined up the two sides by the potentials at their atoms. The insulator's edges are medians over 6 cells of the glass alone, which PET-MAD quenched and r²SCAN relaxed. They are from PBE0 with 1/ε∞ of exact exchange, in one snapshot of PET-MAD's zero-point and 300 K vibrations. The channel's edges are HSE06's at r²SCAN's lattice, with the valence edge raised as spin–orbit coupling raises r²SCAN's. The code is our DFT code, but for the channel's lattice and spin–orbit shift and the glass's ε∞, which are VASP's.", "check_against_measurements": {"summary": "This method failed its check, against internal photoemission from one group on 12 channels and photoemission from seven groups on silicon. Between channels, a change in the insulator's conduction edge over the channel's valence edge was 0.68 eV off (root mean square), where 0.5 was allowed and predicting no change gives 0.70. A change of insulator was 0.69 eV off for electrons, against 0.64, and 0.87 for holes, against 0.92. Without silica, both were about twice as far off as predicting no change. Against internal photoemission, the conduction edges of insulators other than silica lay 0.5 eV too low on silicon, on average, and 0.5 eV too high on germanium. Barriers for holes were 0.7 eV too high on average, and Al₂O₃'s and HfO₂'s on silicon 0.9 to 2.3 eV too high. Nine of the alloy channels weren't compared, SiGe among them. The channel's gap, which the barrier for electrons subtracts, is unchecked, as are the density, the permittivity and the bonds.", "properties": {}}, "caveats": ["The potential feels no long-range field, and it sets where the ions near the interface end up, and so the interface's dipole. Melting eight pairs again in r²SCAN moved their mean barriers by up to 0.7 eV, and the standard errors leave that out.", "A stack has a gap if r²SCAN gives it over 0.3 eV at its one k-point. The others are averaged in, and the mean is unsound if they are the majority.", "By our own rule, a cell is partly crystallised if its cations' strongest Bragg peak is over half a perfect crystal's. Glassy ones have 0.15 to 0.4 of it, and some lie between.", "The hybrid's gaps of these glasses can miss those of real films by about 2 eV either way. Silica's is 9.9 eV against a measured 8.9 (Afanas'ev and Stesmans, 2000)."], "against_photoemission": "This very pair wasn't compared. In the check's MgO on Si, the insulator's conduction edge over the channel's valence edge is 0.80 eV below one group's measured value, and the barrier for holes is 0.31 eV above what follows from that group's gap of the insulator. This design may miss by another amount.", "this_stack": {"electron_barrier_ev": 1.634, "hole_barrier_ev": 3.526, "r2scan_gap_at_one_k_point_ev": 0.474}, "mean_of_all_stacks": {"electron_barrier_ev": 1.872, "hole_barrier_ev": 3.289, "percent_with_a_gap": 60.0}, "partly_crystallised": false, "strongest_bragg_peak_of_the_cations": 0.279, "mean_atom_of_the_channel_faces": {"bonds_to_insulator_anions": 2.062, "bonds_to_insulator_cations": 0.125, "bonds_along_the_face": 0.0, "share_with_under_four_bonds": 0.0}, "largest_force_left_ev_angstrom": 0.04, "quench_ps": 14.7, "structure_from_learned_potential": {"lattice_angstrom": [[10.88, 0.0, 0.0], [0.0, 10.88, 0.0], [0.0, 0.0, 31.823]], "sites_fractional": [["Si", 0.9726, 0.996, 0.4312], ["Si", 0.2878, 0.257, 0.4296], ["Si", 0.0264, 0.5192, 0.4375], ["Si", 0.2222, 0.7394, 0.4278], ["Si", 0.5317, 0.0251, 0.4287], ["Si", 0.739, 0.2318, 0.4209], ["Si", 0.4868, 0.4742, 0.4298], ["Si", 0.7802, 0.7698, 0.4284], ["Si", 0.1299, 0.3713, 0.3917], ["Si", 0.3867, 0.1233, 0.3831], ["Si", 0.1164, 0.8815, 0.386], ["Si", 0.3756, 0.6262, 0.3897], ["Si", 0.6241, 0.3761, 0.3831], ["Si", 0.8758, 0.1208, 0.3808], ["Si", 0.6306, 0.8736, 0.3871], ["Si", 0.8855, 0.6215, 0.3885], ["Si", 0.005, 0.2541, 0.3437], ["Si", 0.2504, 0.0, 0.3431], ["Si", 0.9997, 0.7503, 0.3424], ["Si", 0.25, 0.4995, 0.3451], ["Si", 0.5027, 0.2517, 0.34], ["Si", 0.748, 0.9963, 0.3407], ["Si", 0.4996, 0.7497, 0.3447], ["Si", 0.7542, 0.5033, 0.3436], ["Si", 0.125, 0.125, 0.2991], ["Si", 0.375, 0.375, 0.2991], ["Si", 0.125, 0.625, 0.2991], ["Si", 0.375, 0.875, 0.2991], ["Si", 0.625, 0.125, 0.2991], ["Si", 0.875, 0.375, 0.2991], ["Si", 0.625, 0.625, 0.2991], ["Si", 0.875, 0.875, 0.2991], ["Si", 0.0, 0.0, 0.2564], ["Si", 0.25, 0.25, 0.2564], ["Si", 0.0, 0.5, 0.2564], ["Si", 0.25, 0.75, 0.2564], ["Si", 0.5, 0.0, 0.2564], ["Si", 0.75, 0.25, 0.2564], ["Si", 0.5, 0.5, 0.2564], ["Si", 0.75, 0.75, 0.2564], ["Si", 0.125, 0.375, 0.2137], ["Si", 0.375, 0.125, 0.2137], ["Si", 0.125, 0.875, 0.2137], ["Si", 0.375, 0.625, 0.2137], ["Si", 0.625, 0.375, 0.2137], ["Si", 0.875, 0.125, 0.2137], ["Si", 0.625, 0.875, 0.2137], ["Si", 0.875, 0.625, 0.2137], ["Si", 0.0, 0.25, 0.1709], ["Si", 0.25, 0.0, 0.1709], ["Si", 0.0, 0.75, 0.1709], ["Si", 0.25, 0.5, 0.1709], ["Si", 0.5, 0.25, 0.1709], ["Si", 0.75, 0.0, 0.1709], ["Si", 0.5, 0.75, 0.1709], ["Si", 0.75, 0.5, 0.1709], ["Si", 0.125, 0.125, 0.1282], ["Si", 0.375, 0.375, 0.1282], ["Si", 0.125, 0.625, 0.1282], ["Si", 0.375, 0.875, 0.1282], ["Si", 0.625, 0.125, 0.1282], ["Si", 0.875, 0.375, 0.1282], ["Si", 0.625, 0.625, 0.1282], ["Si", 0.875, 0.875, 0.1282], ["Si", 0.9979, 0.0013, 0.0856], ["Si", 0.2514, 0.2501, 0.0833], ["Si", 0.9992, 0.5009, 0.0828], ["Si", 0.2513, 0.7442, 0.0853], ["Si", 0.4987, 0.0039, 0.0844], ["Si", 0.7525, 0.2471, 0.0855], ["Si", 0.5042, 0.4996, 0.0843], ["Si", 0.7457, 0.752, 0.0857], ["Si", 0.1275, 0.3776, 0.0388], ["Si", 0.3726, 0.1198, 0.039], ["Si", 0.122, 0.8701, 0.0457], ["Si", 0.3751, 0.6208, 0.0408], ["Si", 0.6335, 0.3716, 0.0427], ["Si", 0.8771, 0.1285, 0.0408], ["Si", 0.6226, 0.8771, 0.0421], ["Si", 0.8669, 0.6288, 0.0422], ["Si", 0.0376, 0.2167, 0.9979], ["Si", 0.2326, 0.9872, 0.9972], ["Si", 0.9782, 0.7728, 0.002], ["Si", 0.275, 0.4779, 0.9939], ["Si", 0.4862, 0.2685, 0.9993], ["Si", 0.767, 0.9839, 0.9999], ["Si", 0.4684, 0.7788, 0.001], ["Si", 0.7553, 0.4978, 0.9962], ["Mg", 0.6755, 0.6096, 0.5994], ["Mg", 0.7245, 0.1709, 0.5065], ["O", 0.5565, 0.239, 0.956], ["O", 0.0109, 0.6867, 0.8738], ["O", 0.8516, 0.2301, 0.5448], ["O", 0.148, 0.5252, 0.8439], ["Mg", 0.8246, 0.1084, 0.7579], ["O", 0.199, 0.2795, 0.7089], ["O", 0.394, 0.1041, 0.6896], ["Mg", 0.2854, 0.4996, 0.8026], ["O", 0.3792, 0.3727, 0.4417], ["O", 0.2626, 0.7581, 0.8882], ["O", 0.6632, 0.9859, 0.6763], ["O", 0.0263, 0.7196, 0.9578], ["P", 0.4014, 0.036, 0.8828], ["O", 0.6955, 0.202, 0.6147], ["Mg", 0.9946, 0.5356, 0.7445], ["Mg", 0.9637, 0.2785, 0.497], ["O", 0.8134, 0.5141, 0.7386], ["O", 0.6192, 0.2875, 0.7119], ["Mg", 0.2714, 0.2032, 0.5393], ["Mg", 0.3098, 0.0522, 0.8059], ["O", 0.7387, 0.0528, 0.854], ["Mg", 0.915, 0.0091, 0.8438], ["O", 0.8775, 0.882, 0.9878], ["O", 0.7241, 0.015, 0.9523], ["O", 0.3575, 0.8804, 0.9939], ["O", 0.6755, 0.006, 0.7615], ["Mg", 0.7101, 0.1684, 0.6741], ["Mg", 0.1416, 0.5783, 0.6745], ["Mg", 0.0926, 0.9891, 0.7592], ["O", 0.8759, 0.8824, 0.445], ["O", 0.553, 0.4967, 0.4743], ["Mg", 0.4383, 0.6942, 0.6676], ["Mg", 0.0149, 0.2718, 0.8102], ["O", 0.2261, 0.9024, 0.7868], ["Mg", 0.9075, 0.5178, 0.6425], ["Mg", 0.1546, 0.755, 0.5184], ["O", 0.1636, 0.1738, 0.7791], ["O", 0.1171, 0.6086, 0.5529], ["O", 0.4553, 0.0953, 0.7746], ["O", 0.7777, 0.7289, 0.9136], ["O", 0.0169, 0.4585, 0.6864], ["P", 0.4561, 0.7612, 0.5643], ["O", 0.1118, 0.3923, 0.7725], ["O", 0.4815, 0.8998, 0.5737], ["Mg", 0.3782, 0.488, 0.6037], ["O", 0.3333, 0.3406, 0.769], ["O", 0.505, 0.1335, 0.8738], ["O", 0.2707, 0.1788, 0.4719], ["Mg", 0.1831, 0.4521, 0.5331], ["O", 0.8426, 0.8481, 0.6983], ["Mg", 0.2901, 0.9965, 0.4788], ["O", 0.9253, 0.4252, 0.5913], ["Mg", 0.9085, 0.334, 0.9188], ["Mg", 0.5159, 0.9844, 0.7262], ["Mg", 0.5133, 0.6489, 0.7605], ["O", 0.4714, 0.985, 0.4732], ["Mg", 0.6203, 0.6663, 0.9221], ["O", 0.3942, 0.8297, 0.7083], ["Mg", 0.3075, 0.2221, 0.6485], ["Mg", 0.7977, 0.222, 0.8484], ["O", 0.6393, 0.5346, 0.9668], ["O", 0.8681, 0.2049, 0.7046], ["O", 0.2337, 0.526, 0.9492], ["Mg", 0.0117, 0.2524, 0.5849], ["Mg", 0.4601, 0.2246, 0.7342], ["O", 0.8081, 0.2764, 0.4628], ["O", 0.3151, 0.753, 0.5591], ["Mg", 0.0273, 0.2794, 0.6829], ["O", 0.1963, 0.9595, 0.9469], ["Mg", 0.0221, 0.8063, 0.6885], ["Mg", 0.519, 0.2223, 0.5966], ["O", 0.1196, 0.2145, 0.6358], ["O", 0.2253, 0.0156, 0.5338], ["O", 0.8143, 0.9076, 0.6225], ["Mg", 0.0942, 0.0942, 0.9059], ["Mg", 0.7609, 0.3484, 0.5815], ["Mg", 0.5128, 0.382, 0.5226], ["O", 0.4312, 0.9467, 0.842], ["Mg", 0.8209, 0.8383, 0.514], ["P", 0.5188, 0.5602, 0.8498], ["O", 0.3493, 0.4069, 0.5487], ["O", 0.4467, 0.354, 0.6368], ["Mg", 0.9073, 0.6157, 0.9258], ["Mg", 0.9444, 0.552, 0.5467], ["Mg", 0.0867, 0.0357, 0.6362], ["Mg", 0.8044, 0.0753, 0.5824], ["O", 0.7432, 0.717, 0.474], ["O", 0.4939, 0.6765, 0.6025], ["Mg", 0.926, 0.7886, 0.5913], ["Mg", 0.8305, 0.8931, 0.9212], ["O", 0.3574, 0.1461, 0.5933], ["Mg", 0.5845, 0.0415, 0.817], ["Mg", 0.0469, 0.0132, 0.533], ["P", 0.744, 0.8768, 0.6632], ["Mg", 0.783, 0.8671, 0.7598], ["O", 0.5992, 0.5113, 0.8854], ["O", 0.1282, 0.6312, 0.4478], ["O", 0.4939, 0.7529, 0.9515], ["O", 0.02, 0.226, 0.9474], ["O", 0.5268, 0.5767, 0.7037], ["Mg", 0.3425, 0.7892, 0.8331], ["Mg", 0.5534, 0.0102, 0.5288], ["Mg", 0.2555, 0.7671, 0.7478], ["O", 0.8089, 0.6777, 0.5608], ["Mg", 0.3144, 0.9757, 0.5838], ["O", 0.1108, 0.2884, 0.5349], ["Mg", 0.3528, 0.857, 0.9301], ["O", 0.7328, 0.9941, 0.53], ["Mg", 0.624, 0.3869, 0.9279], ["O", 0.6392, 0.1287, 0.4419], ["O", 0.2496, 0.8199, 0.4697], ["Mg", 0.7796, 0.3411, 0.7368], ["O", 0.1056, 0.6805, 0.7245], ["O", 0.7267, 0.5132, 0.6492], ["O", 0.018, 0.6952, 0.637], ["O", 0.5818, 0.5297, 0.8071], ["O", 0.8636, 0.4612, 0.9623], ["O", 0.997, 0.8388, 0.5354], ["O", 0.5075, 0.6987, 0.8559], ["O", 0.9437, 0.5735, 0.8077], ["O", 0.0083, 0.0701, 0.4735], ["Mg", 0.5737, 0.4236, 0.6735], ["Mg", 0.758, 0.5829, 0.7919], ["Mg", 0.1889, 0.7179, 0.6054], ["O", 0.106, 0.9656, 0.6982], ["O", 0.2867, 0.6052, 0.6417], ["O", 0.2153, 0.8994, 0.6267], ["O", 0.5599, 0.2034, 0.5335], ["P", 0.2057, 0.2943, 0.7558], ["O", 0.9273, 0.9748, 0.7818], ["Mg", 0.65, 0.1313, 0.9129], ["O", 0.271, 0.0913, 0.8681], ["O", 0.9467, 0.4719, 0.8787], ["O", 0.9849, 0.9463, 0.8948], ["Mg", 0.7053, 0.6246, 0.7026], ["O", 0.9889, 0.4697, 0.4845], ["O", 0.6426, 0.4718, 0.5569], ["Mg", 0.6551, 0.6026, 0.5105], ["O", 0.7455, 0.2847, 0.9009], ["O", 0.3904, 0.499, 0.8535], ["Mg", 0.2886, 0.9561, 0.6819], ["O", 0.1394, 0.1109, 0.0033], ["O", 0.6852, 0.7194, 0.7602], ["O", 0.3465, 0.6593, 0.7847], ["P", 0.013, 0.5663, 0.8503], ["Mg", 0.1009, 0.8171, 0.9099], ["O", 0.3815, 0.3723, 0.9875], ["O", 0.8412, 0.2656, 0.7903], ["O", 0.9805, 0.1834, 0.86], ["O", 0.6679, 0.7591, 0.6581], ["O", 0.5302, 0.7223, 0.5269], ["Mg", 0.2627, 0.5795, 0.8938], ["O", 0.983, 0.0619, 0.5879]]}, "structure_after_r2scan": {"lattice_angstrom": [[10.88, 0.0, 0.0], [0.0, 10.88, 0.0], [0.0, 0.0, 31.823]], "sites_fractional": [["Si", 0.9665, 0.9966, 0.43], ["Si", 0.2834, 0.2587, 0.428], ["Si", 0.0239, 0.5191, 0.4359], ["Si", 0.2182, 0.7397, 0.4268], ["Si", 0.5264, 0.0263, 0.4272], ["Si", 0.7335, 0.2333, 0.4192], ["Si", 0.4814, 0.4746, 0.4279], ["Si", 0.7759, 0.7698, 0.4266], ["Si", 0.1271, 0.372, 0.3909], ["Si", 0.3831, 0.125, 0.3821], ["Si", 0.1131, 0.8824, 0.3858], ["Si", 0.3723, 0.6278, 0.3892], ["Si", 0.6202, 0.3781, 0.3822], ["Si", 0.8721, 0.1224, 0.3799], ["Si", 0.6263, 0.8739, 0.3866], ["Si", 0.8831, 0.6216, 0.388], ["Si", 0.0038, 0.2535, 0.343], ["Si", 0.2488, 0.999, 0.3426], ["Si", 0.9986, 0.7498, 0.342], ["Si", 0.2491, 0.4993, 0.3445], ["Si", 0.5019, 0.2512, 0.3393], ["Si", 0.7462, 0.9952, 0.3403], ["Si", 0.4981, 0.749, 0.3439], ["Si", 0.7532, 0.5028, 0.3428], ["Si", 0.125, 0.125, 0.2991], ["Si", 0.375, 0.375, 0.2991], ["Si", 0.125, 0.625, 0.2991], ["Si", 0.375, 0.875, 0.2991], ["Si", 0.625, 0.125, 0.2991], ["Si", 0.875, 0.375, 0.2991], ["Si", 0.625, 0.625, 0.2991], ["Si", 0.875, 0.875, 0.2991], ["Si", 0.0, 0.0, 0.2564], ["Si", 0.25, 0.25, 0.2564], ["Si", 0.0, 0.5, 0.2564], ["Si", 0.25, 0.75, 0.2564], ["Si", 0.5, 0.0, 0.2564], ["Si", 0.75, 0.25, 0.2564], ["Si", 0.5, 0.5, 0.2564], ["Si", 0.75, 0.75, 0.2564], ["Si", 0.125, 0.375, 0.2137], ["Si", 0.375, 0.125, 0.2137], ["Si", 0.125, 0.875, 0.2137], ["Si", 0.375, 0.625, 0.2137], ["Si", 0.625, 0.375, 0.2137], ["Si", 0.875, 0.125, 0.2137], ["Si", 0.625, 0.875, 0.2137], ["Si", 0.875, 0.625, 0.2137], ["Si", 0.0, 0.25, 0.1709], ["Si", 0.25, 0.0, 0.1709], ["Si", 0.0, 0.75, 0.1709], ["Si", 0.25, 0.5, 0.1709], ["Si", 0.5, 0.25, 0.1709], ["Si", 0.75, 0.0, 0.1709], ["Si", 0.5, 0.75, 0.1709], ["Si", 0.75, 0.5, 0.1709], ["Si", 0.125, 0.125, 0.1282], ["Si", 0.375, 0.375, 0.1282], ["Si", 0.125, 0.625, 0.1282], ["Si", 0.375, 0.875, 0.1282], ["Si", 0.625, 0.125, 0.1282], ["Si", 0.875, 0.375, 0.1282], ["Si", 0.625, 0.625, 0.1282], ["Si", 0.875, 0.875, 0.1282], ["Si", 0.9981, 0.9994, 0.0856], ["Si", 0.2452, 0.2577, 0.0852], ["Si", 0.9975, 0.4993, 0.0824], ["Si", 0.2497, 0.7452, 0.0855], ["Si", 0.5014, 0.0009, 0.0857], ["Si", 0.7569, 0.2443, 0.0848], ["Si", 0.5015, 0.5034, 0.0841], ["Si", 0.7437, 0.7523, 0.0852], ["Si", 0.1283, 0.3787, 0.0371], ["Si", 0.3921, 0.1476, 0.0478], ["Si", 0.1097, 0.8583, 0.0456], ["Si", 0.3735, 0.6293, 0.0397], ["Si", 0.6294, 0.3686, 0.0448], ["Si", 0.8867, 0.1263, 0.0389], ["Si", 0.6231, 0.8817, 0.041], ["Si", 0.8586, 0.6217, 0.042], ["Si", 0.0596, 0.2046, 0.9978], ["Si", 0.208, 0.9615, 0.9927], ["Si", 0.9669, 0.7621, 0.0015], ["Si", 0.2753, 0.4844, 0.9942], ["Si", 0.4852, 0.2753, 0.9986], ["Si", 0.7691, 0.9863, 0.9992], ["Si", 0.4579, 0.7985, 0.0022], ["Si", 0.7453, 0.4918, 0.9969], ["Mg", 0.6615, 0.6057, 0.5962], ["Mg", 0.7153, 0.1685, 0.5034], ["O", 0.5535, 0.2382, 0.9561], ["O", 0.9927, 0.6766, 0.8728], ["O", 0.843, 0.2247, 0.5422], ["O", 0.135, 0.5175, 0.8433], ["Mg", 0.8071, 0.1078, 0.7548], ["O", 0.1835, 0.2769, 0.7069], ["O", 0.3788, 0.1039, 0.687], ["Mg", 0.2726, 0.4978, 0.8013], ["O", 0.3753, 0.373, 0.4415], ["O", 0.2474, 0.752, 0.885], ["O", 0.6486, 0.9915, 0.6744], ["O", 0.0133, 0.7107, 0.9567], ["P", 0.3828, 0.0344, 0.8803], ["O", 0.6835, 0.2028, 0.6117], ["Mg", 0.9809, 0.5316, 0.7419], ["Mg", 0.9577, 0.2709, 0.494], ["O", 0.7994, 0.5144, 0.7367], ["O", 0.604, 0.2886, 0.7092], ["Mg", 0.2614, 0.2035, 0.5369], ["Mg", 0.2923, 0.052, 0.8023], ["O", 0.7183, 0.0564, 0.8517], ["Mg", 0.8923, 0.0067, 0.8417], ["O", 0.8748, 0.879, 0.9875], ["O", 0.7237, 0.0157, 0.9516], ["O", 0.356, 0.9178, 0.9961], ["O", 0.6577, 0.0054, 0.7594], ["Mg", 0.6959, 0.1714, 0.6709], ["Mg", 0.1271, 0.5785, 0.6719], ["Mg", 0.0747, 0.9851, 0.757], ["O", 0.8696, 0.8834, 0.4439], ["O", 0.5493, 0.497, 0.4721], ["Mg", 0.4288, 0.6969, 0.6656], ["Mg", 0.998, 0.2683, 0.8077], ["O", 0.2096, 0.9, 0.7849], ["Mg", 0.8925, 0.5175, 0.6399], ["Mg", 0.1436, 0.7487, 0.5155], ["O", 0.1466, 0.1719, 0.7771], ["O", 0.1062, 0.605, 0.5515], ["O", 0.4383, 0.0985, 0.7721], ["O", 0.7638, 0.7226, 0.9171], ["O", 0.0028, 0.4576, 0.6836], ["P", 0.4438, 0.7587, 0.5614], ["O", 0.0915, 0.3892, 0.77], ["O", 0.469, 0.8971, 0.5713], ["Mg", 0.3647, 0.4921, 0.6004], ["O", 0.3144, 0.341, 0.7674], ["O", 0.4854, 0.1327, 0.8755], ["O", 0.263, 0.1797, 0.4701], ["Mg", 0.1701, 0.4495, 0.5293], ["O", 0.8235, 0.8466, 0.696], ["Mg", 0.2823, 0.9967, 0.4768], ["O", 0.911, 0.4227, 0.5892], ["Mg", 0.9049, 0.318, 0.9193], ["Mg", 0.4991, 0.9863, 0.7228], ["Mg", 0.5002, 0.6461, 0.7593], ["O", 0.4643, 0.9866, 0.4716], ["Mg", 0.6034, 0.6656, 0.9251], ["O", 0.3785, 0.8306, 0.7066], ["Mg", 0.2952, 0.2214, 0.6448], ["Mg", 0.7817, 0.2243, 0.8463], ["O", 0.6286, 0.5322, 0.9681], ["O", 0.8538, 0.2056, 0.7022], ["O", 0.2332, 0.5298, 0.9491], ["Mg", 0.9985, 0.2497, 0.5823], ["Mg", 0.4427, 0.2265, 0.7308], ["O", 0.8013, 0.2787, 0.4613], ["O", 0.303, 0.7495, 0.5566], ["Mg", 0.0136, 0.279, 0.6799], ["O", 0.1753, 0.9334, 0.9441], ["Mg", 0.0036, 0.8033, 0.6865], ["Mg", 0.5076, 0.227, 0.5933], ["O", 0.1066, 0.2115, 0.6332], ["O", 0.2154, 0.0162, 0.5317], ["O", 0.7915, 0.9025, 0.62], ["Mg", 0.0799, 0.0882, 0.8999], ["Mg", 0.7494, 0.3445, 0.5766], ["Mg", 0.5006, 0.3824, 0.5191], ["O", 0.4139, 0.9482, 0.8395], ["Mg", 0.8118, 0.8387, 0.5112], ["P", 0.5062, 0.5611, 0.8499], ["O", 0.3371, 0.4063, 0.5459], ["O", 0.4331, 0.357, 0.6339], ["Mg", 0.8925, 0.6045, 0.9256], ["Mg", 0.9339, 0.5501, 0.5449], ["Mg", 0.0731, 0.0327, 0.6343], ["Mg", 0.7906, 0.0729, 0.5798], ["O", 0.7373, 0.7156, 0.4719], ["O", 0.4815, 0.6735, 0.5997], ["Mg", 0.9103, 0.7892, 0.589], ["Mg", 0.824, 0.8843, 0.9224], ["O", 0.3487, 0.1464, 0.5904], ["Mg", 0.5679, 0.0431, 0.8137], ["Mg", 0.0377, 0.0097, 0.5316], ["P", 0.7232, 0.878, 0.6614], ["Mg", 0.7647, 0.8663, 0.7575], ["O", 0.5829, 0.5136, 0.8868], ["O", 0.1251, 0.6312, 0.4476], ["O", 0.4769, 0.7649, 0.9527], ["O", 0.0285, 0.2104, 0.9477], ["O", 0.512, 0.5761, 0.7028], ["Mg", 0.3258, 0.7875, 0.8299], ["Mg", 0.5427, 0.0104, 0.5273], ["Mg", 0.2408, 0.7649, 0.7452], ["O", 0.7963, 0.6746, 0.5585], ["Mg", 0.3039, 0.9765, 0.5816], ["O", 0.1001, 0.2853, 0.5334], ["Mg", 0.3397, 0.852, 0.9251], ["O", 0.7214, 0.9919, 0.5275], ["Mg", 0.6224, 0.3868, 0.9272], ["O", 0.635, 0.1288, 0.4403], ["O", 0.2439, 0.82, 0.4689], ["Mg", 0.7644, 0.3419, 0.7342], ["O", 0.0897, 0.6786, 0.7226], ["O", 0.7123, 0.519, 0.6479], ["O", 0.0032, 0.6958, 0.6347], ["O", 0.5715, 0.5295, 0.8078], ["O", 0.8499, 0.4479, 0.9626], ["O", 0.9871, 0.8354, 0.5333], ["O", 0.4925, 0.6995, 0.8558], ["O", 0.9284, 0.5599, 0.8076], ["O", 0.9981, 0.0718, 0.4726], ["Mg", 0.5588, 0.4264, 0.6712], ["Mg", 0.7457, 0.5807, 0.7902], ["Mg", 0.1757, 0.7184, 0.6028], ["O", 0.0899, 0.9612, 0.6962], ["O", 0.2735, 0.6072, 0.6398], ["O", 0.2034, 0.9005, 0.6242], ["O", 0.5513, 0.2045, 0.531], ["P", 0.1876, 0.293, 0.7536], ["O", 0.9091, 0.9741, 0.78], ["Mg", 0.6397, 0.1269, 0.9113], ["O", 0.2522, 0.0895, 0.8663], ["O", 0.9373, 0.4611, 0.8796], ["O", 0.9697, 0.9393, 0.8913], ["Mg", 0.6906, 0.6266, 0.701], ["O", 0.9869, 0.4674, 0.4828], ["O", 0.6302, 0.4691, 0.5547], ["Mg", 0.6472, 0.6032, 0.5085], ["O", 0.7382, 0.2797, 0.9006], ["O", 0.3782, 0.4981, 0.8523], ["Mg", 0.2731, 0.9555, 0.6796], ["O", 0.1837, 0.11, 0.0011], ["O", 0.6707, 0.7178, 0.7598], ["O", 0.3327, 0.658, 0.7829], ["P", 0.9989, 0.555, 0.8498], ["Mg", 0.0835, 0.8052, 0.9064], ["O", 0.3809, 0.3773, 0.9878], ["O", 0.8245, 0.2636, 0.788], ["O", 0.9643, 0.1803, 0.8584], ["O", 0.64, 0.7648, 0.6591], ["O", 0.5179, 0.7199, 0.5241], ["Mg", 0.2509, 0.5738, 0.8921], ["O", 0.9682, 0.0544, 0.5864]]}, "definitions": "The barrier for holes is the channel's valence edge less the insulator's, and that for electrons is the insulator's conduction edge less the channel's. By our own rule, the glass's valence edge passes over one filled level for every 20 anions, which in oxides usually puts it 0.2 to 0.7 eV under the highest, and with nitrogen can put it further. Its conduction edge passes over up to as many empty levels that are spread over fewer than ten atoms.", "run_times": ["r²SCAN and HSE06 on the channel's crystal in our DFT code (8 atoms): 26 s on 16 vCPUs (Intel Xeon).", "melt, quench and vibrations of the glass with PET-MAD, 6 runs (129 atoms): 1,423 to 2,950 s each on 4 vCPUs (AMD EPYC, Intel Xeon).", "r²SCAN relaxation of the glass in our DFT code, 6 runs (129 atoms): 160 to 413 s each on 16 vCPUs (Intel Xeon).", "levels of the glass in our DFT code, once with HSE06 and twice with dielectric-dependent PBE0, 6 runs (129 atoms): 601 to 779 s each on 16 vCPUs (Intel Xeon).", "melt and quench of the insulator on the channel with PET-MAD, 10 runs (243 atoms): 564 to 1,978 s each on 16 vCPUs (AMD EPYC, Intel Xeon).", "r²SCAN relaxation of the stack in our DFT code, 10 runs (243 atoms): 98 to 463 s each on 16 vCPUs (AMD EPYC, Intel Xeon)."]}